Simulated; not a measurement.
{"formula": "KIn3I8", "space_group": "C2/m", "property": "relaxed structure and formation energy", "method": {"name": "r²SCAN+rVV10", "program": "our DFT code"}, "notes": ["The values with spin–orbit coupling rest on a further run, with no atom moved. All the others leave it out. In our tests on six compounds, our DFT code and VASP differed by 0.01 eV per atom on average in the coupling's effect on the formation energy.", "The hull is built from a list of measured and predicted phases of these elements, in the same method. Most of those were relaxed by a learned potential and then loosely by DFT, which in a few left the potential's cell as it was.", "A label such as In1 counts that element's sites, in the structure's order.", "The formation energy is relative to bcc K, fcc In and solid I₂.", "Our list of phases has no other structure of this formula, so none was compared.", "The gap of a halide in r²SCAN+rVV10 is typically 25 to 35% too narrow, by our tests."], "caution": "Some of these results are doubtful; see the notes after them.", "structure": {"cell": {"a": 11.475, "b": 8.562, "c": 11.318, "beta": 89.6}, "sites": [["K", "2a", 0, 0, 0], ["In", "2c", 0, 0, 0.5], ["In", "4i", 0.4177, 0, 0.2523], ["I", "4i", 0.3013, 0, 0.4627], ["I", "4i", 0.3081, 0, 0.0394], ["I", "8j", 0.0565, 0.238, 0.2522]], "relaxed_in": "r²SCAN+rVV10", "before_relaxation": {"source": "a calculated one from the Alexandria database", "space_group": "C2/m", "cell": {"a": 12.963, "b": 8.998, "c": 11.039, "beta": 91.06}, "sites": [["K", "2a", 0, 0, 0], ["In", "2c", 0, 0, 0.5], ["In", "4i", 0.3804, 0, 0.2467], ["I", "4i", 0.2642, 0, 0.452], ["I", "4i", 0.2792, 0, 0.0265], ["I", "8j", 0.011, 0.253, 0.2569]]}}, "values": {"formation_energy_eV_per_atom": -0.745, "energy_above_hull_meV_per_atom": 48, "cohesive_energy_eV_per_atom": 2.45, "band_gap_eV": 2.16, "gap_is_direct": false, "least_direct_gap_eV": 2.21, "density_g_per_cm3": 4.18, "volume_Å3_per_atom": 46.33, "magnetic_order": "none", "formation_energy_with_spin_orbit_eV_per_atom": -0.733, "band_gap_with_spin_orbit_eV": 2.07, "least_direct_gap_with_spin_orbit_eV": 2.13, "dimensions_of_bonding": 3, "is_polar": false, "nearest_neighbours_Å": {"In–I": 2.72, "K–I": 3.57}, "neighbours": {"K": "6 I at 3.57 Å", "In1": "6 I (2 at 3.48 and 4 at 3.52 Å)", "In2": "4 I (1 at 2.72, 1 at 2.73 and 2 at 2.75 Å) [InI₄ tetrahedron, angles 106 to 123°]", "I1": "2 In at 2.72 and 3.48 Å (126° apart)", "I2": "1 In at 2.73 Å and 1 K at 3.57 Å", "I3": "2 In at 2.75 and 3.52 Å and 1 K at 3.57 Å"}, "lowest_mixture_of_other_formulas": [{"formula": "KInI4", "space_group": "Pnna", "share_of_atoms": 0.5, "formation_energy_eV_per_atom": -1.0, "structure_is_by_analogy": true}, {"formula": "In2I3", "space_group": "P2_12_12_1", "share_of_atoms": 0.278, "formation_energy_eV_per_atom": -0.566, "structure_is_by_analogy": true}, {"formula": "InI3", "space_group": "C2/m", "share_of_atoms": 0.222, "formation_energy_eV_per_atom": -0.614, "structure_is_by_analogy": true}], "energy_above_that_mixture_meV_per_atom": 48}, "notes_on_the_results": {"notes": ["DFT reaches this structure both by itself and after a learned potential has taken the relaxation's first steps. No distortion of lower symmetry was looked for, except any that an order of spins or orbitals brings, so the crystal may be unstable against one.", "The crystal's relaxation moved far from the starting structure.", "Through its 6 I, In1 shares corners with 6 In (In–I–In 112 to 126°). Through its 4 I, In2 shares corners with 3 In (In–I–In 112 to 126°). That count leaves out K.", "No moments survive from a start with parallel spins.", "The band gap is indirect, from the zone-boundary point k = (0, 0, 0.5) to the zone-boundary point k = (1, 0, 0.5). The least direct gap lies at a point near k = (0.34, 0, −0.17). Here k is in the reciprocal axes of the conventional cell."], "on_the_method": {"known_error": "On compounds with a large volume per atom in our tests, it missed measured formation enthalpies by 0.06 eV per atom and volumes by 1.7% on average. Its competing phases and elements may have used any of our builds. Put on one zero, their energies agreed within 0.13 meV per atom in nine of ten, but about one magnetic run in fifty ended in another state."}}, "run_times": {"relaxation_and_ground_state": ["The learned potential PET-MAD, first guess at the structure, which DFT may not use (12 atoms): 17 s on 4 vCPUs (AMD EPYC).", "Our DFT code, r²SCAN+rVV10 single point, 3 runs (12 atoms): from 7 s (16 k-points) to 37 s (18 k-points, spin-polarised) on 4 vCPUs (Intel Xeon), summing to 78 s.", "Our DFT code, r²SCAN+rVV10 relaxation (12 atoms, 18 k-points, 8 steps): 23 s on 4 vCPUs (Intel Xeon 6975P-C).", "Our DFT code, r²SCAN+rVV10 relaxation, 3 runs (12 atoms): from 10 s (16 k-points, 8 steps) to 13 s (96 k-points, 2 steps) on 16 vCPUs (AMD EPYC), summing to 35 s.", "Our DFT code, r²SCAN+rVV10 single point with band energies, 2 runs (12 atoms, 18 k-points): 15 s (bands at 53 k-points) and 20 s (bands at 64 k-points) on 16 vCPUs (AMD EPYC).", "Our DFT code, r²SCAN+rVV10 single point with band energies (12 atoms, 18 k-points, bands at 62 k-points): 41 s on 4 vCPUs (Intel Xeon 6975P-C).", "Our DFT code, r²SCAN+rVV10+SOC single point with band energies (12 atoms, 16 k-points, bands at 12 k-points): 11 s on 16 vCPUs (AMD EPYC).", "Together these used 32 vCPU-minutes."]}}